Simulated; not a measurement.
{"defect": "Ta in place of Al", "place": "0.2 Å into the amorphous In₃GaZn₂O₈ from interface 1, amorphous In₃GaZn₂O₈ under amorphous Al₂O₃", "stack": "amorphous Al₂O₃ on amorphous In₃GaZn₂O₈", "series": ["an impurity on one Al site of amorphous Al₂O₃ (at atom Al179) in a stack of amorphous Al₂O₃ on amorphous In₃GaZn₂O₈, by its element"], "model": "The clean cell has 270 atoms and is 11.0 × 11.0 Å in the plane. It repeats 15 Å of amorphous In₃GaZn₂O₈ and 12 Å of amorphous Al₂O₃, with no vacuum. The periodic stack has 15 Å of amorphous In₃GaZn₂O₈ and 12 Å of amorphous Al₂O₃, with two abrupt interfaces and no hydrogen. Both glasses were melted and quenched together, with walls to keep their cations from mixing, on the learned potential NEP89, and then annealed on the learned potential PET-MAD, while a restraint kept the layers from polarising along the normal. This one was chosen from 8 that r²SCAN relaxed, by their energies, gaps, built-in fields and odd coordinations. It was quenched as InGaZnO₄, and In then replaced half of the Ga, evenly in depth and on the sites with more neighbours. r²SCAN aged it by keeping whichever of 882 local disturbances lowered it, and relaxed its atoms and its period at a fixed area. The glass rearranged on that replacement, with atoms moving by up to 2.1 Å, so a site may have other neighbours than in the InGaZnO₄ stack. It is one model of many possible local structures.", "method": "Plane-wave PAW DFT in our DFT code, with waves that fade out about a cutoff of 510 eV and end at 561, the one k-point (¼, ¼, ¼) and 0.01 eV of Gaussian smearing. The meta-GGA r²SCAN and the screened hybrid HSE06 each relaxed all the atoms, at a fixed lattice. The learned potential PET-MAD, which knows no charge, relaxed 40 starts near this site and proposed 9 forms. Rough neutral single points, and then the relaxed states' orbitals, suggested which charges could be stable with the Fermi level between about -0.1 and 3.9 eV on HSE06's scale below. No charge past ±4 was tried, nor past ±2 in a cell that differs from the clean one only by an O atom or an added H. r²SCAN relaxed the likeliest forms, and some that were built by rule, with the charge +2, +1 or 0. In each charge that it held, it also relaxed any new form among the lowest two that another learned potential found from those forms and 32 or more distortions. That search had two rounds, whose starts and forms are counted together, repeats included. The second had more and other distortions, and handed up to twice as many forms to r²SCAN. HSE06 relaxed the lowest of them and further starts, with the charge +2 or +1. Each charge's lowest state was then solved again, in every functional, with a free spin and a search for lower electronic states. A charge counts only if it stays at the defect. Its periodic images are removed by this study's own solution of Komsa and Pasquarello's model, with a Gaussian charge and a fitted dipole between layers of calculated permittivity, lined up at the far atoms. As a check, HSE06 relaxed each state again in a cell of twice the area, without that search. A layer's band edges are calculated apart, in the same functional on a k-mesh, and lined up by the potential at its inner atoms. They are the bulk material's, and lack a thin layer's confinement, though a monolayer's are those of the lone sheet. A crystal's have r²SCAN's shift from spin–orbit coupling, which nothing else has, and a glass's lie in the tails of its bands. No energy has vibrations or temperature.", "known_errors": "Against 10 measured levels of dangling bonds at Si and SiC under SiO₂, HSE06 was 0.58 eV off on average (28% of the gap). That failed our check, as it did no better between like cases than predicting no change. On Si its +1/0 levels were on average 0.31 eV too low (28%), and its 0/−1 levels 0.13 eV too high (12%). On SiC those of a C adatom over a second-layer C, which may not be the measured centre, were 2.01 eV too high (62%). Against 46 measured levels of main-group defects in bulk crystals, placed in the middle of such stacks' channels, HSE06 gave a value for 43, and was 0.13 eV off on average (7% of the gap). That missed our marks, but beat predicting no change between like cases. Against 24 measured levels of transition metals placed likewise, HSE06 was 0.18 eV off on average (13% of the gap). That passed our check. Against 9 measured levels in insulators, which are less surely assigned, HSE06 gave a value for 7, and was 0.54 eV off on average (8% of the insulator's calculated gap), mostly too low. That missed our marks, but beat predicting no change between like cases. Against 36 measured valence offsets at insulators, HSE06 was 0.73 eV off on average (36% of their size), mostly too low. That missed our marks, but beat predicting no change between like cases. HSE06's isotropic hyperfine couplings were a median of 22% from 9 measured ones. That missed our marks, but beat predicting no change between like cases. A 4×4 k-mesh moved r²SCAN's formation energies of seven defects by up to 0.03 eV (about 1%) in a stack on Si that is 12 Å wide, and a Si vacancy's by 0.18 eV (about 5%) in one of 11 Å. The search for forms had one round unless the method says two, and it can miss a lower one, above all in a glass. After one round, a harder search put some charge over 0.1 eV lower in r²SCAN in 18 of 70 random defects, by 0.55 eV on average (19% of those formation energies) and up to 1.3. After two, a third round did so in 8 of 50 others, by 0.47 eV on average (23% of those formation energies) and up to 1.0. A state with fewer than two unpaired electrons had our DFT code's light search for lower electronic states, and its standard one lowered none of 180 such states. In 139 defects, VASP's r²SCAN levels on the same structures differed by 0.02 eV on average (0.8% of the first layer's HSE06 gap).", "notes": ["In charge +2 the atoms ended in different forms in HSE06 and r²SCAN, so part of their difference is one of structure.", "A cell of twice the area moves HSE06's energy of charge +2 by +0.30 eV, so the values aren't converged to better than that.", "None of the other charges that were tried gave HSE06 a deep level in that range. This cell can't show a shallow level.", "In HSE06 the valence band of amorphous Al₂O₃ reaches into the gap of amorphous In₃GaZn₂O₈, to 0.17 eV, so a level or a Fermi level under that lies in that band."], "conventions": "Edges, levels and orbitals count from each functional's own valence edge of amorphous In₃GaZn₂O₈, where that layer comes nearest to the defect. A formation energy has the Fermi level there, and exchanges atoms with bcc Ta and fcc Al. A solid element has its r²SCAN structure, a dense k-mesh, and no spin unless it's Cr, Mn, Fe, Co or Ni. A hybrid's energy for a metal is a doubtful zero, as the program often warned there of an unstable state, and its search lowered Co and Ni by 0.1 to 0.3 eV an atom. Atoms keep their numbers in the clean stack. The near atoms' places count from the defect's centre, with z across the layers. Each is at its periodic image nearest that, so a bond may cross the cell's edge. An IAO charge is an atom's charge in our DFT code's intrinsic atomic orbitals.", "the_site_in_the_clean_stack_in_HSE06": {"atoms": [{"atom": "Al179", "bonds_angstrom": ["O 1.762", "O 1.816", "O 1.844", "O 1.869", "O 2.092"], "iao_charge": 1.27}]}, "band_edges_eV": {"HSE06": {"amorphous In₃GaZn₂O₈": {"valence": 0.0, "conduction": 2.26}, "amorphous Al₂O₃": {"valence": 0.17, "conduction": 5.61}}, "HISS": {"amorphous In₃GaZn₂O₈": {"valence": 0.0, "conduction": 3.19}, "amorphous Al₂O₃": {"valence": 0.08, "conduction": 6.59}}, "TASK": {"amorphous In₃GaZn₂O₈": {"valence": 0.0, "conduction": 2.07}, "amorphous Al₂O₃": {"valence": 0.06, "conduction": 6.17}}, "r²SCAN": {"amorphous In₃GaZn₂O₈": {"valence": 0.0, "conduction": 1.18}, "amorphous Al₂O₃": {"valence": 0.16, "conduction": 4.53}}}, "lowest held charges as the Fermi level rises through the gap of amorphous In₃GaZn₂O₈": {"HSE06": ["+2"], "HISS": ["+2"], "TASK": ["+2"], "r²SCAN": ["+2"]}, "charge_states": [{"charge": "+2", "formation_energy_eV": {"HSE06": -5.51, "HISS": -6.58, "r²SCAN": -3.34}, "in_HSE06": {"net_spin_moment_mu_B": 0, "atoms": [{"atom": "Ta271", "bonds_angstrom": {"O112": 1.802, "O216": 1.851, "O106": 1.96, "O62": 1.998, "O134": 2.087}, "iao_charge": 1.83}, {"atom": "Ga11", "bonds_angstrom": {"O193": 1.804, "O264": 1.864, "O101": 1.874, "O106": 1.88}, "bond_angles_degrees": [83.2, 103.6, 104.8, 107.0, 111.9, 138.4], "iao_charge": 1.12, "iao_charge_in_the_clean_stack": 1.11}, {"atom": "O216", "bonds_angstrom": {"Ta271": 1.851, "Zn47": 1.955}, "bond_angles_degrees": [163.3], "iao_charge": -0.88, "iao_charge_in_the_clean_stack": -1.0}, {"atom": "In31", "bonds_angstrom": {"O130": 1.977, "O70": 2.045, "O117": 2.185, "O218": 2.195, "O206": 2.377}, "iao_charge": 1.24, "iao_charge_in_the_clean_stack": 1.25}, {"atom": "O112", "bonds_angstrom": {"Ta271": 1.802, "Zn59": 2.005}, "bond_angles_degrees": [123.2], "iao_charge": -0.81, "iao_charge_in_the_clean_stack": -1.02}, {"atom": "Zn44", "bonds_angstrom": {"O193": 1.901, "O138": 1.908, "O104": 2.057, "O74": 2.058}, "bond_angles_degrees": [90.2, 92.3, 99.8, 110.5, 112.1, 140.9], "iao_charge": 1.51, "iao_charge_in_the_clean_stack": 1.52}, {"atom": "O264", "bonds_angstrom": {"Ga11": 1.864, "Al178": 1.888, "In14": 2.043}, "bond_angles_degrees": [92.4, 122.1, 144.9], "iao_charge": -0.85, "iao_charge_in_the_clean_stack": -1.0}, {"atom": "O134", "bonds_angstrom": {"Al149": 1.785, "Al171": 2.025, "Ta271": 2.087}, "bond_angles_degrees": [110.6, 122.2, 126.2], "iao_charge": -0.87, "iao_charge_in_the_clean_stack": -0.89}], "new_bonds_angstrom": {"Ga11–O264": 1.86, "In31–O218": 2.2, "Zn44–O104": 2.06, "O62–Ta271": 2.0, "O73–Al151": 1.94, "O106–Ta271": 1.96, "O112–Ta271": 1.8, "O115–Al182": 1.87, "O134–Al171": 2.02, "O134–Ta271": 2.09, "Al178–O199": 1.96, "O216–Ta271": 1.85}, "broken_bonds_angstrom": {"Ga11–O216": 2.7, "In31–O112": 2.96, "Zn44–O264": 3.06, "O134–Al182": 2.81, "Al141–O219": 2.4, "Al150–O199": 2.98, "Al151–O233": 2.55}, "largest_move_of_a_host_atom_angstrom": {"within 5 Å": 0.84, "beyond": 0.67}, "included_correction_for_periodic_images_eV": 0.08, "near_atoms_angstrom": {"Ta271": [0.0, 0.0, 0.0], "O112": [0.34, 0.62, -1.66], "O216": [-1.84, -0.17, 0.0], "O106": [0.17, -1.95, 0.01], "O62": [-0.18, 1.61, 1.17], "O134": [1.9, -0.01, 0.87], "Ga11": [-1.49, -2.85, -0.01], "Al192": [-1.81, 1.72, 2.09], "Zn59": [0.15, 2.54, -2.18], "Al149": [3.39, 0.01, -0.11], "Al182": [1.17, 2.41, 2.09], "O215": [-1.78, 0.07, 2.89], "O205": [0.61, -1.14, 3.2], "O130": [3.15, -0.12, -1.84], "Al171": [2.32, -0.41, 2.81], "In25": [1.78, -3.07, 0.93], "In31": [2.08, -1.55, -2.69], "O101": [-2.19, -2.53, 1.69], "Zn47": [-3.76, 0.21, 0.1], "O117": [2.63, -2.83, -1.0], "O193": [-2.08, -3.11, -1.7], "O70": [0.47, -2.51, -3.51], "In14": [-0.52, 4.56, 0.27], "O264": [-1.12, -4.53, 0.7], "Al178": [-1.26, -3.9, 2.47], "O138": [-1.42, 4.36, -1.56], "O206": [1.94, -0.35, -4.73], "Zn44": [-2.03, -4.94, -2.2], "O218": [3.29, -2.84, -3.99], "O104": [-1.57, -5.13, -4.19], "O74": [-3.92, 5.28, -2.47]}}, "change of HSE06's formation energy in a cell of twice the area, eV": 0.3, "higher_forms_without_the_electronic_search": {"r²SCAN": [{"eV_higher": 0.15, "net_spin_moment_mu_B": 0, "new_bonds_angstrom": {"Ga11–O264": 1.97, "In31–O218": 2.18, "Zn44–O104": 2.08, "O62–Ta271": 1.98, "O106–Ta271": 1.93, "O112–Ta271": 1.81, "O134–Ta271": 2.13, "O216–Ta271": 1.89}, "broken_bonds_angstrom": {"In31–O112": 2.91, "Zn44–O264": 2.75}}, {"eV_higher": 0.34, "net_spin_moment_mu_B": 0, "new_bonds_angstrom": {"Ga11–O264": 2.14, "In31–O218": 2.21, "Zn44–O104": 2.17, "O62–Ta271": 1.85, "O82–Al182": 1.83, "O106–Ta271": 1.97, "O112–Ta271": 1.82, "O134–Ta271": 2.09, "O216–Ta271": 1.99}, "broken_bonds_angstrom": {"In31–O112": 2.78, "Zn44–O264": 2.47, "O62–Al182": 3.26, "O82–Al171": 2.83, "O82–Al176": 2.76, "Al176–O228": 2.58}}]}}], "to_add_to_HSE06's_formation_energies_eV": {"with Al from amorphous Al₂O₃ that is in equilibrium with the element O": -7.49}, "charges_tried_and_not_held": {"HSE06": {"+1": "an electron lay in the stack's own empty states, wholly or in part"}, "r²SCAN": {"+1": "an electron lay in the stack's own empty states, wholly or in part", "0": "an electron lay in the stack's own empty states, wholly or in part"}}, "agreement_of_the_functionals": {"formation_energies_of_one_sign": "1 of 1"}, "run_times": ["r²SCAN relaxation in our DFT code (270 atoms): 64 s on 16 vCPUs (AMD EPYC).", "search of the defect's forms with the learned potential PET-MAD, 2 runs (270 atoms): 193 to 217 s each on 16 vCPUs (AMD EPYC, Intel Xeon).", "r²SCAN single point with a search for lower states in our DFT code (270 atoms): 129 s on 16 vCPUs (AMD EPYC).", "r²SCAN rough single points on the proposed forms in our DFT code, 3 runs (270 atoms): 38 to 180 s each on 16 vCPUs (AMD EPYC 9755, Intel Xeon 6975P-C).", "r²SCAN relaxation in our DFT code, 9 runs (270 atoms): 13 to 21 s each on one H100.", "relaxations with a learned potential, and not DFT, 2 runs (270 atoms): 9 to 15 s each on one shared H100.", "r²SCAN single point with a search for lower states in our DFT code (270 atoms): 15 s on one H100.", "HSE06 relaxation in our DFT code, 2 runs (270 to 540 atoms): 25 to 32 s each on one H200.", "HSE06 single point with a search for lower states in our DFT code (270 atoms): 598 s on 32 vCPUs (AMD EPYC).", "HSE06 relaxation in our DFT code, 3 runs (270 to 540 atoms): 26 to 52 s each on one H100.", "HSE06 single point with a search for lower states in our DFT code (270 atoms): 47 s on one H100.", "HISS single point with a search for lower states in our DFT code (270 atoms): 59 s on one H100.", "HISS single point with a search for lower states in our DFT code (270 atoms): 909 s on 32 vCPUs (Intel Xeon).", "TASK single point with a search for lower states in our DFT code (270 atoms): 15 s on one H100.", "TASK single point with a search for lower states in our DFT code (270 atoms): 136 s on 16 vCPUs (AMD EPYC)."]}